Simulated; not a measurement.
{"formula": "LaTeBr", "space_group": "Pnma", "property": "spin–orbit splittings at the band edges", "method": {"name": "r²SCAN with spin–orbit coupling", "program": "dft", "known_error": "In our tests on 11 semiconductors with no atom heavier than tellurium, r²SCAN's split-off energies were typically 5% under the measured ones (in Carrier and Wei, arXiv:cond-mat/0403409), while its gaps are usually too narrow, and its spin splittings have had only one test against measurement (Sakano et al., arXiv:1205.3005)."}, "notes": ["The bands, and so the gap, were made self-consistent with spin–orbit coupling, with no atom moved.", "The crystal has an inversion, which with time reversal keeps every level twofold, so no band's spins are split.", "The remaining notes are on the crystal's structure and ground state.", "With spin–orbit coupling a gap in r²SCAN+rVV10 is usually too narrow, so it needn't be nearer the real one than the gap without."], "caution": "Some of these results are doubtful; see the notes after them.", "structure": {"cell": {"a": 8.146, "b": 4.596, "c": 9.696}, "sites": [["La", "4c", 0.2492, 0.25, 0.1346], ["Te", "4c", 0.4602, 0.25, 0.8314], ["Br", "4c", 0.3636, 0.25, 0.4402]], "relaxed_in": "r²SCAN+rVV10", "starting_structure": "a guess, made by putting other elements into another crystal's structure, and relaxing or resizing it with learned potentials"}, "values": {"r²SCAN_gap_without_the_coupling_eV": 1.04, "r²SCAN_gap_with_the_coupling_eV": 0.85, "valence_top_at": "Γ", "conduction_bottom_at": "Γ", "valence_spin_splitting_meV": 0, "valence_spin_splitting_coefficient_α_eV_Å": 0, "conduction_spin_splitting_meV": 0, "conduction_spin_splitting_coefficient_α_eV_Å": 0}, "ground_state": {"method": "r²SCAN+rVV10", "program": "dft", "energy_above_hull_meV_per_atom": 0, "magnetic_order": "none"}, "notes_on_the_results": {"notes": ["Without the coupling, the valence edge at Γ has three levels within 301 meV. With it, the second pair of levels there lies 199 meV lower than the first, and the third 781 meV lower. The closest fit to one threefold level has a split-off energy of 647 meV. That doesn't count as a value, since levels so far apart may be unrelated, and fit by chance.", "Without the coupling, the conduction edge isn't a threefold level that lies clear of the other bands, so it gets no split-off energy.", "The remaining notes are on the crystal's structure and ground state.", "At its size, the gap in r²SCAN+rVV10 is typically 20 to 40% too narrow, by our tests, and can be under half the real one."]}, "run_times": {"this_property": ["r²SCAN single point, 2 runs (12 atoms): 10 s (45 k-points) and 22 s (108 k-points) on 4 vCPUs (Intel Xeon).", "r²SCAN single point with band energies (12 atoms, 45 k-points, bands at 54 k-points): 13 s on 16 vCPUs (Intel Xeon).", "r²SCAN single point with band energies (12 atoms, 45 k-points, bands at 4 k-points): 14 s on 4 vCPUs (Intel Xeon).", "r²SCAN+SOC single point with band energies (12 atoms, 45 k-points, with a search for the band edges over many further k-points): 23 s on 16 vCPUs (Intel Xeon).", "Together these used 13 vCPU-minutes."]}}